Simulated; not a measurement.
{"formula": "Ba2YInSe5", "space_group": "Cmc2_1", "property": "relaxed structure and ground state", "method": {"name": "PBEsol", "program": "VASP 6.6.1", "in_general": "The crystal is relaxed with density functional theory in VASP, a plane-wave PAW code, using PBEsol, a GGA functional, with spin. DFT starts from a learned potential's guess (PET-MAD or PET-OMat) where that lies near the starting structure, and from the starting structure too where the guess goes far. A few collinear magnetic orders are tried wherever a moment survives, and the relaxation keeps the starting symmetry unless such an order lowers it. All this is at 0 K, for perfectly ordered crystals, without zero-point energy, spin–orbit coupling, a Hubbard U or long-range dispersion forces. VASP gives the energies, forces and stresses, and our own optimiser moves the atoms and the cell, with the stress corrected for the finite cutoff."}, "values": {"volume_Å3_per_atom": 28.91, "density_g_per_cm3": 5.57, "formation_energy_eV_per_atom": -1.656, "band_gap_eV": 1.06, "least_direct_gap_eV": 1.06, "magnetic_order": "none"}, "structure": {"cell": {"a": 4.243, "b": 18.605, "c": 13.184}, "sites": [["Ba", "4a", 0, 0.1178, 0], ["Ba", "4a", 0, 0.1328, 0.3684], ["Y", "4a", 0, 0.2102, 0.6655], ["In", "4a", 0, 0.4495, 0.244], ["Se", "4a", 0, 0.0495, 0.628], ["Se", "4a", 0, 0.2913, 0.025], ["Se", "4a", 0, 0.3128, 0.3147], ["Se", "4a", 0, 0.3574, 0.6818], ["Se", "4a", 0, 0.4942, 0.9186]], "relaxed_in": "PBEsol", "starting_structure": "a measured one from the Crystallography Open Database", "before_relaxation": {"space_group": "Cmc2_1", "cell": {"a": 4.252, "b": 18.74, "c": 13.271}, "sites": [["Ba", "4a", 0, 0.1171, 0], ["Ba", "4a", 0, 0.1325, 0.3682], ["Y", "4a", 0, 0.211, 0.6635], ["In", "4a", 0, 0.4481, 0.2447], ["Se", "4a", 0, 0.0502, 0.6319], ["Se", "4a", 0, 0.291, 0.0235], ["Se", "4a", 0, 0.313, 0.3119], ["Se", "4a", 0, 0.357, 0.6816], ["Se", "4a", 0, 0.4951, 0.9156]]}}, "measured": ["Measured at 153 K: a = 4.252 Å, b = 18.740 Å and c = 13.271 Å (Yin et al., Inorganic Chemistry, 2012; COD 4329518). The relaxed volume is 1.6% smaller. In the measured cell, the relaxed fractional coordinates put every atom within 0.07 Å of its measured place."], "notes_on_the_results": {"notes": ["Relaxed Ba₂YInSe₅: space group Cmc2_1, 18 atoms in the primitive cell, 28.91 Å³ per atom, 5.57 g/cm³", "Neighbours: Ba1 and Ba2 have 8 Se at 3.23 to 3.76 Å. Y has 6 Se at 2.75 to 3.03 Å [YSe₆ octahedron, uneven bonds, angles 83 to 98°]. In has 4 Se (1 at 2.53, 2 at 2.62 and 1 at 2.71 Å) [InSe₄, with angles of 94, 102, 108 and 122°]. Se1 has 2 In at 2.62 Å (108° apart), 1 Y at 3.03 Å and 2 Ba at 3.54 and 3.76 Å. Se2 has 2 Y at 2.82 Å (98° apart) and 3 Ba (1 at 3.25 and 2 at 3.28 Å). Se3 has 1 In at 2.71 Å, 2 Y at 2.92 Å and 3 Ba (1 at 3.42 and 2 at 3.48 Å). Se4 has 1 Y at 2.75 Å and 4 Ba (2 at 3.23 and 2 at 3.25 Å). Se5 has 1 In at 2.53 Å and 4 Ba (2 at 3.24 and 2 at 3.31 Å). The shortest Y–In distance is 3.80 Å.", "Formation energy: −1.656 eV per atom, from bcc Ba (space group Im-3m), hcp Y (space group P6_3/mmc), tetragonal In (space group I4/mmm) and trigonal Se (space group P3_121).", "Magnetism: no moments survive from a start with parallel spins.", "Band gap (PBEsol): 1.06 eV, direct, at Γ."]}, "run_times": {"this_calculation": ["VASP, PBEsol single point, 2 runs (18 atoms): 2.3 min (10 k-points, spin-polarised, light settings) and 5.0 min (81 k-points) on 32 vCPUs (AMD EPYC).", "The learned potential PET-OMat, finite-difference Hessian to precondition DFT's relaxation (18 atoms): 9 s on 4 vCPUs (AMD EPYC).", "VASP, PBEsol relaxation (18 atoms, 10 k-points, 8 steps): 8.4 min on 32 vCPUs (AMD EPYC).", "VASP, PBEsol single point with band energies (18 atoms, 20 k-points, bands at 65 k-points): 7.7 min on 32 vCPUs (AMD EPYC).", "Together these used 12 vCPU-hours."]}}